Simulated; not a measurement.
{"formula": "CaCu8Sn3", "space_group": "P3m1", "property": "Mössbauer parameters", "of": {"nucleus": "119Sn"}, "method": {"name": "r²SCAN", "program": "dft", "known_error": "In our tests its isomer shifts missed 27 measured ones by 0.12 mm/s on average, and its splittings were typically a quarter off, and too large for tin(II)."}, "notes": ["The parameters are for atoms at rest. Velocities are for the γ ray of 23.87 keV. The splitting has the sign of eQVzz, for the excited level's tabulated quadrupole moment Q of −132 mb (Stone, IAEA, INDC(NDS)-0833, 2021). A site's number counts its element's sites in the structure's order.", "The isomer shift is against CaSnO₃ or SnO₂, from the density at the nucleus by a straight line that is fitted to the measured shifts of 27 sites. How well it ranks similar crystals hasn't been tested.", "Spin–orbit coupling is left out, which can move the gradients at and beside Sn. In our tests it moved some heavy elements' by next to nothing, and Bi's in Bi₂Se₃ by over half.", "The remaining notes are on the crystal's structure and ground state.", "r²SCAN puts grey tin, the reference for Sn, about 0.1 eV per atom too far below white tin, the metal (against the real difference in Mehl et al., arXiv:2010.07168). So a metal's formation energy can be about 0.1 eV too high for each Sn atom, as our fit to measured intermetallics also finds, with a wide scatter. That changes its energy above the hull only where elemental Sn is a competing phase."], "structure": {"cell": {"a": 5.081, "c": 8.307}, "sites": [["Ca", "1a", 0, 0, 0], ["Cu", "1b", "1/3", "2/3", 0.0687], ["Cu", "1b", "1/3", "2/3", 0.5651], ["Cu", "3d", 0.1661, 0.8339, 0.3222], ["Cu", "3d", 0.5, 0.5, 0.8097], ["Sn", "1a", 0, 0, 0.6247], ["Sn", "1c", "2/3", "1/3", 0.1224], ["Sn", "1c", "2/3", "1/3", 0.5066]], "relaxed_in": "r²SCAN", "starting_structure": "a calculated one from the Alexandria database"}, "values": {"sites": {"Sn1": {"isomer_shift_mm_per_s": 2.05, "quadrupole_splitting_mm_per_s": 0.43, "Vzz_1e21_V_per_m2": -5.15, "asymmetry": 0, "Vzz_axis": "along c (towards a neighbouring Ca)"}, "Sn2": {"isomer_shift_mm_per_s": 1.98, "quadrupole_splitting_mm_per_s": -0.92, "Vzz_1e21_V_per_m2": 11.1, "asymmetry": 0, "Vzz_axis": "along c (towards a neighbouring Sn)"}, "Sn3": {"isomer_shift_mm_per_s": 2.38, "quadrupole_splitting_mm_per_s": 0.14, "Vzz_1e21_V_per_m2": -1.68, "asymmetry": 0, "Vzz_axis": "along c (towards a neighbouring Sn)"}}, "mean_isomer_shift_mm_per_s": 2.14}, "ground_state": {"method": "r²SCAN", "program": "dft", "energy_above_hull_meV_per_atom": 126, "magnetic_order": "none"}, "notes_on_the_results": {"notes": ["At Sn3, a coarser mesh of k-points changes the quadrupole splitting by 0.02 mm/s.", "By Löwdin's projections, Sn1's valence shell holds 1.54 s and 3.06 p electrons, of which the p orbital along the axis of Vzz holds 1.10 electrons, and the two across it 0.98 each on average; Sn2's valence shell holds 1.52 s and 3.24 p electrons, of which the p orbital along the axis of Vzz holds 0.96 electrons, and the two across it 1.14 each on average; Sn3's valence shell holds 1.64 s and 2.84 p electrons, of which the p orbital along the axis of Vzz holds 0.98 electrons, and the two across it 0.93 each on average. These counts move charge from anions to cations, so they compare only between sites with like neighbours, and to about 0.03 electron. In our tests an imbalance of under 0.2 electron followed the gradient poorly. In a few test crystals an s electron was worth about +3.6 mm/s of shift, and a p electron −0.4."]}, "run_times": {"this_property": ["r²SCAN single point with electric field gradients (12 atoms, 1,352 k-points): 78 s on 16 vCPUs (Intel Xeon).", "r²SCAN single point with electric field gradients (12 atoms, 576 k-points): 1.7 min on 4 vCPUs (Intel Xeon).", "r²SCAN single point (12 atoms, 576 k-points): 2.5 min on 4 vCPUs (Intel Xeon).", "Together these used 38 vCPU-minutes."]}}